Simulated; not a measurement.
{"formula": "Nd2O3", "space_group": "Ia-3", "property": "large polarons", "method": {"name": "r²SCAN, by Fröhlich's model and Feynman's solution of it, from the band masses, the Born charges and the vibrations at Γ", "program": "our DFT code", "known_error": "In our tests on six simple semiconductors and halides, the electrons' coupling lay within 20% of the value that follows from measurements in five (listed by Devreese, arXiv:cond-mat/0004497) and was half of it in CuCl (whose measured phonon we took from memory), and holes, edges of d or f bands and compounds of Pb, Bi or Po weren't tested; none of those tests used our PAW files with 4f in the core."}, "notes": ["With 4f held in the core, the band edges are those of the other electrons, and the real crystal may have a 4f level between them.", "Masses are in electron masses, at the polar phonons' energy from each band edge, and α is the Fröhlich coupling. The model leaves out short-range forces, which can trap a carrier whatever its α.", "Here k is in the reciprocal vectors of the cell that is given.", "The remaining notes are on the crystal's structure and ground state.", "Nd is calculated as trivalent, with its 4f electrons held in the core, so their moment and levels are left out. Its PAW file is pslibrary's, regenerated with an added f projector that was set by agreement with VASP.", "The gap in r²SCAN is usually too narrow, but the 4f levels that are left out, above all Pr's and Tb's, can really lie inside a wide gap, and make the real one narrower still."], "structure": {"cell": {"a": 11.14}, "sites": [["Nd", "8a", 0, 0, 0], ["Nd", "24d", 0.2807, 0, 0.25], ["O", "48e", 0.1004, 0.1406, 0.6286]], "relaxed_in": "r²SCAN", "starting_structure": "a calculated one from the Materials Project"}, "values": {"electron_frohlich_coupling": 1.95, "electron_polaron_binding_meV": 131, "electron_polaron_mass_m_e": 0.83, "hole_frohlich_coupling": null, "hole_polaron_binding_meV": null, "hole_polaron_mass_m_e": null, "mean_longitudinal_polar_phonon_meV": 66}, "ground_state": {"method": "r²SCAN", "program": "our DFT code", "energy_above_hull_meV_per_atom": 0, "magnetic_order_without_4f_moments": "none"}, "notes_on_the_results": {"notes": ["ε∞ is 3.98 and ε₀ is 14.4, and 1/ε∞ − 1/ε₀, as a mean over directions, is 0.182. The longitudinal polar modes that screen most lie at about 66 meV.", "Electrons, at Γ: the conductivity mass is 0.57, and α uses ⟨√m⟩² = 0.55. Summed over the polar modes, α is 1.95, and with a mean phonon of 66 meV the length √(ħ/2mω) is 10.3 Å. The polaron is bound by 131 meV, and its mass is 0.83.", "Holes, at a point near k = (0.5, 0, 0): the conductivity mass is 8.3, and α uses ⟨√m⟩² = 6.2, over 2 bands. Summed over the polar modes, α is 6.55, and with a mean phonon of 66 meV the length √(ħ/2mω) is 3.1 Å. The polaron is bound by 490 meV, and its mass is 85. The bands' mixing, which is left out, would make the polaron heavier. By direction and band, the masses run from about 2.4 to 20 or more, so one mass stands for them only roughly. The polaron's binding and mass are unsure, since so strongly coupled a carrier may well trap itself and hop, which a large polaron's model doesn't describe. None of these numbers for the holes counts as a value, since in some directions their band turns back short of the energy at which its mass is fitted, so that the fitted masses jump from one direction to the next.", "Each band within 0.12 eV of an edge is calculated out to 0.4 Å⁻¹ from it, and interpolated smoothly between the calculated directions. The conductivity mass is from the carriers' mean squared speed in those bands, by Boltzmann's weights. Their kT is set to two fifths of the phonons' energy, so that a parabolic band's current would be carried at that energy.", "For the coupling and the range of masses, a band is taken as a parabola in each direction, which understates α and the polaron's mass where it flattens further out. Where it doesn't reach the phonons' energy, the parabola is fitted where it comes nearest to that, and is rough. In the coupling, a split-off band counts by its Boltzmann factor at 300 K, or is left out if it's over 0.04 eV away and flat in some direction. A polaron's mass is the conductivity mass times the factor that Feynman's whole solution gives for the ellipsoid that best fits its band."]}, "run_times": {"this_property": ["Our DFT code, r²SCAN DFPT Γ-point phonons, permittivity and Born charges with their ground state (40 atoms, 3×3×3 k-mesh): 9.8 min on 16 vCPUs (AMD EPYC).", "Our DFT code, r²SCAN single point with band energies, 3 runs (40 atoms, 3×3×3 k-mesh): from 10 s (bands at 10 k-points) to 53 s (bands at 98 k-points) on 16 vCPUs (AMD EPYC), summing to 89 s.", "Together these used 3.0 vCPU-hours."]}}